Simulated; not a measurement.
{"formula": "KAgSeO4", "space_group": "P31c", "property": "refractive index and optical absorption", "method": {"name": "r²SCAN by independent particles, moved to HSE06's gap, without excitons, local fields, phonons or spin–orbit coupling", "program": "dft", "known_error": "In our tests on 54 crystals with direct gaps over 1.2 eV, it missed the refractive index measured below the gap by 3% on average, while Abbe numbers were about a quarter too high, and absorption near the edge was often only half the measured."}, "notes": ["The onsets share the error of HSE06's gap. In our tests on 80 compounds of Cu or Ag, HSE06 missed the measured gap by 0.35 eV on average, and was usually too narrow.", "The remaining notes are on the crystal's structure and ground state.", "r²SCAN puts Cu's and Ag's filled d levels too high, so such a compound's gap is typically 0.8 to 1.5 eV too narrow, and can close."], "values": {"refractive_index_at_long_wavelengths": 1.68, "electronic_permittivity": 2.82, "refractive_index_at_589_nm": 1.71, "refractive_index_at_589_nm_by_polarisation": {"across c": 1.7, "along c": 1.71}, "birefringence_at_long_wavelengths": 0.004, "birefringence_at_589_nm": 0.005, "abbe_number": 37, "onset_of_direct_absorption_at_1_per_μm_eV": 4.23, "onset_above_band_gap_eV": 0.49, "onset_of_direct_absorption_at_10_per_μm_eV": 5.82, "direct_absorption_at_589_nm_per_μm": 0, "efficiency_of_an_ideal_solar_cell_0.5_μm_thick_by_direct_absorption_percent": 0.0}, "structure": {"cell": {"a": 5.588, "c": 9.196}, "sites": [["K", "2a", 0, 0, 0], ["Ag", "2b", "1/3", "2/3", 0.2309], ["Se", "2b", "1/3", "2/3", 0.7951], ["O", "2b", "1/3", "2/3", 0.9734], ["O", "6c", 0.0923, 0.3593, 0.7362]], "relaxed_in": "r²SCAN", "starting_structure": "a calculated one, made by putting other elements into a structure from the Materials Project or the Crystallography Open Database and relaxing it with the learned potential PET-OMat"}, "ground_state": {"method": "r²SCAN", "program": "dft", "energy_above_hull_meV_per_atom": 32, "magnetic_order": "none"}, "notes_on_the_results": {"notes": ["Every transition is moved up by 1.32 eV, which makes the least direct gap 4.13 eV, as in HSE06. The band gap in HSE06 is 3.74 eV, and without phonons nothing is absorbed between the two.", "The transition across r²SCAN's least direct gap, at Γ, is weak: its Kane energy 2|p|²/m is 0.03 eV, as a mean over polarisations (0.04 across c and 0.00 along c). That is summed over the 2 transitions within about 0.03 eV of the lowest. The first transition at that point whose mean Kane energy is 1 eV or more lies 2.32 eV higher.", "The polarisations' onsets lie close together: their spread, from where one reaches 1 per μm to where all do, is 0.01 eV.", "Up to 11 eV, the mean ε₂, smoothed by 0.1 eV, has peaks of 2.2 at 7.4 eV, 3.0 at 8.8 eV and 2.4 at 9.8 eV."]}, "run_times": {"this_property": ["HSE06 single point with band energies (14 atoms, 48 k-points, bands at 2 k-points): 69 s on 16 vCPUs (Intel Xeon).", "r²SCAN single point with independent-particle optics (14 atoms, 75 k-points, 118 bands, k·p interpolation between the k-points): 33 s on 4 vCPUs (Intel Xeon).", "r²SCAN single point with independent-particle optics (14 atoms, 75 k-points, 1 k-point for the optics, 25 empty bands): 16 s on 4 vCPUs (Intel Xeon).", "Together these used 22 vCPU-minutes."]}}